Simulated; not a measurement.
{"formula": "C26H22Cl2IrN6", "space_group": "P-1", "property": "electric field gradients and quadrupole couplings", "method": {"name": "r²SCAN+rVV10", "program": "our DFT code", "known_error": "In our tests on 74 crystals, none a known magnet or with a U, 83 quadrupole couplings lay typically 10% from the measured ones, but small ones can be far off, and in four salts with nearly degenerate d orbitals Fe's Mössbauer splittings were mostly 1.6 to 3 times too large."}, "notes": ["The gradients are for atoms at rest. Vzz is the tensor's principal value of largest size. A coupling is the size of eQVzz/h, for the isotope's tabulated quadrupole moment Q (Stone, IAEA, INDC(NDS)-0833, 2021). A site's number counts its element's sites in the structure's order. The gradients are calculated with harder PAW data than usual, which can change the gradients at elements other than Ir by about a tenth.", "Spin–orbit coupling is left out, which can move the gradients at and beside Ir. In our tests it moved some heavy elements' by next to nothing, and Bi's in Bi₂Se₃ by over half.", "The gradient at Ir is less sure than the known error says. In our repeats of gradients over 0.3 × 10²¹ V/m² that passed our other checks, our DFT code's and VASP's sizes differed by over a quarter at 17 of 48 sites of Ni and 12 of 44 of Ir, against 4% of all others.", "The gradients are those of the magnetic state, whose order, uneven filling of the orbitals or slight distortion can give a site a gradient or an asymmetry that the structure's symmetry forbids. Where it makes a site's atoms differ, the largest is given. An NQR line leaves out the hyperfine field of that order, which would split it.", "Our tests had no ²H, and no ¹⁴N in a molecule. Where water or a CH₃, NH₃ or NH₄ group turns, a measured coupling is an average, and can be far smaller.", "The remaining notes are on the crystal's structure and ground state.", "r²SCAN+rVV10 can choose the wrong magnetic order, or give one to a crystal that really has none."], "caution": "Some of these results are doubtful; see the notes after them.", "values": {"sites": {"C1": {"Vzz_1e21_V_per_m2": 3.04, "asymmetry": 0.55}, "C2": {"Vzz_1e21_V_per_m2": 3.68, "asymmetry": 0.17}, "C3": {"Vzz_1e21_V_per_m2": 2.83, "asymmetry": 0.59}, "C4": {"Vzz_1e21_V_per_m2": 3.69, "asymmetry": 0.1}, "C5": {"Vzz_1e21_V_per_m2": 3.67, "asymmetry": 0.17}, "C6": {"Vzz_1e21_V_per_m2": 3.51, "asymmetry": 0.22}, "C7": {"Vzz_1e21_V_per_m2": 3.93, "asymmetry": 0.12}, "C8": {"Vzz_1e21_V_per_m2": 3.84, "asymmetry": 0.02}, "C9": {"Vzz_1e21_V_per_m2": -3.19, "asymmetry": 0.43}, "C10": {"Vzz_1e21_V_per_m2": 3.57, "asymmetry": 0.13}, "C11": {"Vzz_1e21_V_per_m2": 3.7, "asymmetry": 0.11}, "C12": {"Vzz_1e21_V_per_m2": 3.63, "asymmetry": 0.23}, "C13": {"Vzz_1e21_V_per_m2": 3.62, "asymmetry": 0.16}, "N1": {"Vzz_1e21_V_per_m2": -9.19, "asymmetry": 0.37, "isotope": "14N", "quadrupole_coupling_size_MHz": 4.54, "highest_NQR_line_MHz": 3.82}, "N2": {"Vzz_1e21_V_per_m2": -3.54, "asymmetry": 0.89, "isotope": "14N", "quadrupole_coupling_size_MHz": 1.75, "highest_NQR_line_MHz": 1.7}, "N3": {"Vzz_1e21_V_per_m2": 2.42, "asymmetry": 0.36, "isotope": "14N", "quadrupole_coupling_size_MHz": 1.2, "highest_NQR_line_MHz": 1.0}, "H1": {"Vzz_1e21_V_per_m2": 2.87, "asymmetry": 0.05, "isotope": "2H", "quadrupole_coupling_size_MHz": 0.199, "highest_NQR_line_MHz": 0.151}, "H2": {"Vzz_1e21_V_per_m2": 2.75, "asymmetry": 0.05, "isotope": "2H", "quadrupole_coupling_size_MHz": 0.19, "highest_NQR_line_MHz": 0.145}, "H3": {"Vzz_1e21_V_per_m2": 2.78, "asymmetry": 0.06, "isotope": "2H", "quadrupole_coupling_size_MHz": 0.192, "highest_NQR_line_MHz": 0.147}, "H4": {"Vzz_1e21_V_per_m2": 2.81, "asymmetry": 0.08, "isotope": "2H", "quadrupole_coupling_size_MHz": 0.194, "highest_NQR_line_MHz": 0.149}, "H5": {"Vzz_1e21_V_per_m2": 3.27, "asymmetry": 0.1, "isotope": "2H", "quadrupole_coupling_size_MHz": 0.226, "highest_NQR_line_MHz": 0.175}, "H6": {"Vzz_1e21_V_per_m2": 2.79, "asymmetry": 0.04, "isotope": "2H", "quadrupole_coupling_size_MHz": 0.193, "highest_NQR_line_MHz": 0.147}, "H7": {"Vzz_1e21_V_per_m2": 2.82, "asymmetry": 0.07, "isotope": "2H", "quadrupole_coupling_size_MHz": 0.195, "highest_NQR_line_MHz": 0.15}, "H8": {"Vzz_1e21_V_per_m2": 2.81, "asymmetry": 0.06, "isotope": "2H", "quadrupole_coupling_size_MHz": 0.194, "highest_NQR_line_MHz": 0.149}, "H9": {"Vzz_1e21_V_per_m2": 2.76, "asymmetry": 0.05, "isotope": "2H", "quadrupole_coupling_size_MHz": 0.191, "highest_NQR_line_MHz": 0.146}, "H10": {"Vzz_1e21_V_per_m2": 2.83, "asymmetry": 0.06, "isotope": "2H", "quadrupole_coupling_size_MHz": 0.195, "highest_NQR_line_MHz": 0.15}, "H11": {"Vzz_1e21_V_per_m2": 2.79, "asymmetry": 0.05, "isotope": "2H", "quadrupole_coupling_size_MHz": 0.193, "highest_NQR_line_MHz": 0.147}, "Cl": {"Vzz_1e21_V_per_m2": 22.9, "asymmetry": 0.11, "isotope": "35Cl", "quadrupole_coupling_size_MHz": 45.2, "highest_NQR_line_MHz": 22.7}}}, "structure": {"cell": {"a": 6.078, "b": 10.412, "c": 10.894, "alpha": 67.32, "beta": 79.95, "gamma": 70.83}, "sites": [["Ir", "1a", 0, 0, 0], ["C", "2i", 0.0479, 0.1593, 0.1482], ["C", "2i", 0.0643, 0.2541, 0.3222], ["C", "2i", 0.1059, 0.2619, 0.1893], ["C", "2i", 0.1267, 0.3472, 0.3632], ["C", "2i", 0.2059, 0.3676, 0.0977], ["C", "2i", 0.2186, 0.2374, 0.7323], ["C", "2i", 0.2296, 0.4506, 0.2718], ["C", "2i", 0.2668, 0.4614, 0.1389], ["C", "2i", 0.2654, 0.0965, 0.7327], ["C", "2i", 0.3593, 0.3232, 0.6533], ["C", "2i", 0.4091, 0.8705, 0.4243], ["C", "2i", 0.4505, 0.043, 0.6527], ["C", "2i", 0.453, 0.7306, 0.4242], ["N", "2i", 0.0978, 0.9168, 0.7688], ["N", "2i", 0.1251, 0.0089, 0.8147], ["N", "2i", 0.1324, 0.1321, 0.0384], ["H", "2i", -0.0121, 0.1719, 0.3929], ["H", "2i", 0.07, 0.2787, 0.7915], ["H", "2i", 0.098, 0.338, 0.4669], ["H", "2i", 0.2327, 0.3786, -0.0064], ["H", "2i", 0.269, 0.1702, 0.9877], ["H", "2i", 0.2786, 0.5242, 0.3029], ["H", "2i", 0.2649, 0.9133, 0.4851], ["H", "2i", 0.3219, 0.4323, 0.6537], ["H", "2i", 0.3394, 0.5453, 0.0673], ["H", "2i", 0.3411, 0.6641, 0.4844], ["H", "2i", 0.4844, 0.9334, 0.6549], ["Cl", "2i", 0.3354, 0.8063, 0.0785]], "relaxed_in": "r²SCAN+rVV10", "starting_structure": "a measured one from the Crystallography Open Database"}, "ground_state": {"method": "r²SCAN+rVV10", "program": "our DFT code", "energy_above_hull_meV_per_atom": 247, "magnetic_order": "ferromagnetic", "kind_of_order_is_decided_in_this_method": false}, "notes_on_the_results": {"notes": ["By Löwdin's projections, Ir's d orbitals hold 7.37 electrons, and dxy + dx²−y² − (dxz + dyz)/2 − dz² is +0.09, with z along the axis of Vzz. These counts move charge from anions to cations, so they compare only between sites with like neighbours, and to about 0.03 electron. A positive imbalance makes Vzz more positive, but uneven p orbitals, which aren't counted, often outweigh it.", "Where the asymmetry is near 1, Vzz's sign and axis say little.", "The remaining notes are on the crystal's structure and ground state.", "Its volume ends 5% smaller than in the measured structure from which it began. The calculation leaves out thermal and zero-point expansion.", "The magnetic order is undecided, since no order with opposed spins was tried.", "In r²SCAN+rVV10, a gap as narrow as this crystal's is often half the real one, or less."]}, "run_times": {"this_property": ["Our DFT code, r²SCAN+rVV10 single point with electric field gradients (57 atoms, 72 k-points, spin-polarised, 800 eV cutoff): 4.5 min on 16 vCPUs (Intel Xeon).", "Our DFT code, r²SCAN+rVV10 single point (57 atoms, 72 k-points, spin-polarised): 1.9 min on 16 vCPUs (Intel Xeon).", "Together these used 1.7 vCPU-hours."]}}